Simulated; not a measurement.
{"formula": "LaNi2Ga", "space_group": "R-3m", "property": "Bader charges", "method": {"name": "r²SCAN, with Bader's analysis of the density", "program": "our DFT code", "known_error": "In our tests on over 100 crystals, our DFT code's and VASP's mean charges of an element differed by 0.01 e in the median, and by about 0.3 e at most, in perchlorates, where our DFT code's match a calculation with all the electrons."}, "notes": ["A Bader charge is not an oxidation state: in a salt it's usually smaller, and in an alloy it also counts how the atoms share the space.", "Our own script averages the atoms' charges, and gives any maximum of the density on a bond between two like atoms of a non-metal or metalloid to those atoms.", "Electrons between the atoms, as in an electride, count as an atom's unless the density has a maximum there."], "values": {"mean_charges_e": {"La": 1.4, "Ni": -0.63, "Ga": -0.13}, "mean_basin_volumes_Å3": {"La": 22.9, "Ni": 16.3, "Ga": 17.2}}, "structure": {"cell": {"a": 4.169, "c": 14.51}, "sites": [["La", "3a", 0, 0, 0], ["Ni", "6c", 0, 0, 0.1948], ["Ga", "3b", 0, 0, 0.5]], "relaxed_in": "r²SCAN", "starting_structure": "a calculated one from the Alexandria database"}, "ground_state": {"method": "r²SCAN", "program": "our DFT code", "energy_above_hull_meV_per_atom": 3, "magnetic_order": "none"}, "run_times": {"this_property": ["Our DFT code, r²SCAN single point with Bader charges (4 atoms, 3,125 k-points): 27 s on 4 vCPUs (AMD EPYC)."]}}